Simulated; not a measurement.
{"formula": "InAl3As4", "space_group": "P-43m", "property": "a dopant's or impurity's charge states, levels and formation energy", "of": {"defect": "Mo on In's site"}, "series": ["Guests on In's site in InAl3As4 (P-43m)", "Mo on In's site in different crystals"], "results": {"r²SCAN": {"method": {"name": "r²SCAN supercell at one k-point, searched from several starting structures in PBEsol, corrected for its size, and set against HSE06's band edges, with the energies of the states that are stable or nearly so from a larger supercell of 96 atoms", "program": "VASP 6.6.1 for the supercells and the alignment of the band edges, and our DFT code for the host's permittivities, gap in HSE06 and competing phases, with our own scripts for the search, the relaxations and the size correction", "known_error": "As it's run here, against 33 measured levels of 4d and 5d metals on a site (21 in Si or Ge), this method was 0.18 eV off on average, or 14% of the gap (35% at worst), and mostly too high, where guessing mid-gap is 26% off. Any that it didn't find in the gap (5) count as at its edge. That passed our mark. The tests of the method as it's run here weren't blind: the calculation, and our rules for which values count, were refined after results on those cases had been seen, though nothing was fitted to them. Formation energies were checked only for 8 interstitial 3d metals in Si, and were 0.43 eV (16%) from measured ones on average, and mostly too low.", "formation_energies": "They are VASP's, all lowered by 0.02 eV, which is our DFT code's difference from it on single points at a charge of +1, each with its own elements. That is because VASP's PAW files here are lighter."}, "values": {"host_band_gap_in_HSE06_eV": 2.15, "stable_charges": [1, 0, -1], "transition_levels": [{"charges": "+1/0", "above_valence_band_eV": 1.2, "below_conduction_band_eV": 0.95}, {"charges": "0/-1", "above_valence_band_eV": 1.8, "below_conduction_band_eV": 0.35}], "formation_energy_with_fermi_level_at_valence_band_top_eV": {"+3": 2.35, "+1": 1.4, "0": 2.6, "-1": 4.4, "-2": 6.57}, "formation_energy_with_fermi_level_in_mid_gap_eV": 2.47, "growth_for_these_energies": {"favours_the_defect": "most", "chemical_potentials_from_elements_at_0_K_eV": {"Mo": -0.36, "In": -0.52}, "in_equilibrium_with": ["the phases into which the crystal would decompose, in its place", "solid Mo₂As₃ from the Materials Project", "solid Mo₅As₄ from the Materials Project", "solid InAs from the Materials Project"]}, "unpaired_electrons": {"+1": 2, "0": null, "-1": 4}, "capture_of_a_carrier": {"charge_before": 0, "captures": "hole", "zero_phonon_line_eV": 1.2, "relaxation_energy_eV": 0.21, "mean_phonon_energy_meV": 27, "huang_rhys_factor": 7.6, "classical_barrier_to_nonradiative_capture_eV": 1.18, "emission_peak_if_radiative_eV": 0.99, "emission_width_at_300_K_eV": 0.26}}, "bader_charges": {"method": "Bader's partition of r²SCAN's density in our DFT code, on VASP's structures and spins, in units of e. They are usually much smaller than formal charges.", "by_the_cell's_charge": {"+1": {"guest": 0.97, "atom_that_it_replaces": 0.83, "nearest_neighbours": [{"element": "As", "count": 4, "mean_charge": -1.64, "in_the_perfect_crystal": -1.78}]}, "0": {"guest": 0.89, "atom_that_it_replaces": 0.83, "nearest_neighbours": [{"element": "As", "count": 4, "in_the_perfect_crystal": -1.78}]}, "−1": {"guest": 0.77, "atom_that_it_replaces": 0.83, "nearest_neighbours": [{"element": "As", "count": 4, "mean_charge": -1.88, "in_the_perfect_crystal": -1.78}]}}}, "second_code": {"method": "Our DFT code repeated the stable states in r²SCAN as single points on VASP's structures and spins, with its own PAW files and its own energies of the elements. It then searched each for a lower electronic state, with the spin free and the atoms held. The structures, the band edges, any change in a larger supercell and any hydrogen-like estimate are taken from the first calculation, so those aren't checked.", "levels_above_valence_band": {"(+1/0)": {"VASP_eV": 1.2, "dft_eV": 1.19, "difference_as_percent_of_the_gap": -0.3}, "(0/−1)": {"VASP_eV": 1.8, "dft_eV": 1.8, "difference_as_percent_of_the_gap": 0.0}}, "formation_energy_from_the_elements_in_mid_gap": {"VASP_eV": 2.65, "dft_eV": 2.63, "difference_as_percent": -0.6}, "search_by_charge": {"+1": "It found no state more than 0.05 eV lower.", "0": "It found no state more than 0.05 eV lower.", "−1": "It found no state more than 0.05 eV lower."}}}, "HSE06": {"method": {"name": "HSE06 supercell at one k-point, with the atoms relaxed from where r²SCAN left them after a search in PBEsol, and corrected for its size, with r²SCAN's changes of energy in a larger supercell of 96 atoms", "program": "Our DFT code, after the semilocal runs in VASP 6.6.1, with our own scripts for the search, the relaxations and the size correction", "known_error": "As it's run here, against 33 measured levels of 4d and 5d metals on a site (21 in Si or Ge), this method was 0.12 eV off on average, or 10% of the gap (32% at worst), and mostly too high, where guessing mid-gap is 26% off. Any that it didn't find in the gap (6) count as at its edge. That passed our mark. The tests of the method as it's run here weren't blind: the calculation, and our rules for which values count, were refined after results on those cases had been seen, though nothing was fitted to them."}, "values": {"host_band_gap_eV": 2.15, "stable_charges": [1, 0, -1, -2], "transition_levels": [{"charges": "+1/0", "above_valence_band_eV": 1.04, "below_conduction_band_eV": 1.12}, {"charges": "0/-1", "above_valence_band_eV": 1.67, "below_conduction_band_eV": 0.48}, {"charges": "-1/-2", "above_valence_band_eV": 2.13, "below_conduction_band_eV": 0.03}], "capture_of_a_carrier": {"charge_before": 1, "captures": "electron", "zero_phonon_line_eV": 1.12, "relaxation_energy_eV": 0.2, "mean_phonon_energy_meV": 29, "huang_rhys_factor": 7.1, "classical_barrier_to_nonradiative_capture_eV": 1.02, "emission_peak_if_radiative_eV": 0.91, "emission_width_at_300_K_eV": 0.25}}}, "DD-RSH-CAM": {"method": {"name": "DD-RSH-CAM supercell at one k-point, with the atoms relaxed from where r²SCAN left them after a search in PBEsol, and corrected for its size, with r²SCAN's changes of energy in a larger supercell of 96 atoms", "program": "Our DFT code, after the semilocal runs in VASP 6.6.1, with our own scripts for the search, the relaxations and the size correction", "known_error": "As it's run here, against 31 measured levels of 4d and 5d metals on a site (21 in Si or Ge), this method was 0.17 eV off on average, or 13% of the gap (32% at worst), and mostly too high, where guessing mid-gap is 25% off. Any that it didn't find in the gap (6) count as at its edge. That passed our mark. It gave no value for 2 more. The tests of the method as it's run here weren't blind: the calculation, and our rules for which values count, were refined after results on those cases had been seen, though nothing was fitted to them."}, "values": {"host_band_gap_eV": 2.26, "stable_charges": [1, 0, -1, -2], "transition_levels": [{"charges": "+1/0", "above_valence_band_eV": 1.04, "below_conduction_band_eV": 1.22}, {"charges": "0/-1", "above_valence_band_eV": 1.71, "below_conduction_band_eV": 0.55}, {"charges": "-1/-2", "above_valence_band_eV": 2.17, "below_conduction_band_eV": 0.09}], "capture_of_a_carrier": {"charge_before": 1, "captures": "electron", "zero_phonon_line_eV": 1.22, "relaxation_energy_eV": 0.22, "mean_phonon_energy_meV": 28, "huang_rhys_factor": 8.0, "classical_barrier_to_nonradiative_capture_eV": 1.12, "emission_peak_if_radiative_eV": 1.0, "emission_width_at_300_K_eV": 0.26}}}}, "formation_energy_from_the_elements_in_mid_gap": {"about": "The guest comes from its element at 0 K, and any atom that it replaces returns to its own, so no compound limits their chemical potentials. The Fermi level is in the middle of HSE06's gap, and each method has its own lowest charge there. The elements have r²SCAN's structures and magnetic orders in each method, but for weak moments and moves worth under 0.05 eV, and any change that r²SCAN found in a larger supercell is added in each. Unless it's noted otherwise, the r²SCAN and rev-vdW-DF2 values are VASP's, shifted by our DFT code's difference from it on single points in r²SCAN. The HSE06 value comes from the same code and supercells as its levels, with no dispersion forces. The rev-vdW-DF2 value comes from single points in VASP on r²SCAN's structures and spins, at each charge within 0.5 eV of the lowest in r²SCAN. HSE06's and rev-vdW-DF2's formation energies haven't been checked against measurements. The charge in mid-gap is +1 in r²SCAN, 0 in HSE06, +1 in rev-vdW-DF2. HSE06's value rests on elemental Mo, and a hybrid is poorly suited to a metal with partly filled d bands.", "r²SCAN": {"program": "VASP, shifted towards our DFT code", "charge": 1, "energy_eV": 2.63}, "HSE06": {"program": "our DFT code", "charge": 0, "energy_eV": 2.63, "by_charge_with_fermi_level_at_valence_band_top_eV": {"+1": 1.6, "0": 2.63, "−1": 4.31, "−2": 6.43}}, "rev-vdW-DF2": {"program": "VASP, shifted towards our DFT code", "charge": 1, "energy_eV": 2.8}, "agreement": {"on_the_sign": "they agree", "spread_eV": 0.17, "spread_as_percent_of_the_mean_size": 6}}, "explaining_quantities": {"about": "These are for the first supercell, and the charges that came out stable, except those whose energy is only an estimate. Each functional relaxes from the last one's structure, and stops once it's predicted to gain under 8 meV more (16 in r²SCAN, after its first step), so distances may be a few hundredths of an Å off its own minimum, or still the last one's. One k-point can split bonds that should be equal, by as much as 6% for a soft centre in a narrow gap, and so a splitting of that size doesn't show a real distortion. A guest's move off its site may be false too. Orbitals are Kohn–Sham ones at the supercell's one k-point, which misses the band edges, and count from that functional's own valence-band top with no correction for the cell's charge, so they aren't transition levels. The nearest atoms needn't all be bonded.", "host_band_edges_on_r²SCAN's_structure_with_the_mean_potentials_aligned": {"r²SCAN": {"valence_band_top_eV": 0.0, "conduction_band_bottom_eV": 1.87}, "HSE06": {"valence_band_top_eV": -0.21, "conduction_band_bottom_eV": 1.94}}, "host_static_permittivity_in_r²SCAN_principal_values": [11.2, 11.2, 11.2], "r²SCAN": {"moments_and_shares": "within VASP's atomic spheres", "nearest_atoms_of_the_replaced_atom_Å": {"As": [2.61, 2.61, 2.61, 2.61]}, "by_charge": {"+1": {"nearest_atoms_Å": {"As": [2.5, 2.5, 2.5, 2.5]}, "guest_off_its_site_Å": 0.01, "largest_move_of_a_host_atom_Å": 0.12, "the_cell's_moment_μB": 2, "moment_on_the_guest_μB": 1.76, "highest_filled_orbital": {"eV": -0.31, "percent_on_the_guest": 50}, "lowest_empty_orbital": {"eV": 1.22, "percent_on_the_guest": 62}}, "0": {"is_settled": false, "nearest_atoms_Å": {"As": [2.53, 2.53, 2.53, 2.53]}, "guest_off_its_site_Å": 0.09, "largest_move_of_a_host_atom_Å": 0.13, "the_cell's_moment_μB": 3, "moment_on_the_guest_μB": 2.32, "highest_filled_orbital": {"eV": 1.0, "percent_on_the_guest": 62}, "lowest_empty_orbital": {"eV": 1.52, "percent_on_the_guest": 63}}, "-1": {"nearest_atoms_Å": {"As": [2.56, 2.56, 2.56, 2.56]}, "guest_off_its_site_Å": 0.0, "largest_move_of_a_host_atom_Å": 0.1, "the_cell's_moment_μB": 4, "moment_on_the_guest_μB": 2.82, "highest_filled_orbital": {"eV": 1.36, "percent_on_the_guest": 65}, "lowest_empty_orbital": {"percent_on_the_guest": 65}}}}, "HSE06": {"moments_and_shares": "Hirshfeld's and Voronoi's, in our DFT code", "nearest_atoms_of_the_replaced_atom_Å": {"As": [2.6, 2.6, 2.6, 2.6]}, "by_charge": {"+1": {"nearest_atoms_Å": {"As": [2.48, 2.48, 2.48, 2.48]}, "guest_off_its_site_Å": 0.02, "largest_move_of_a_host_atom_Å": 0.14, "the_cell's_moment_μB": 2, "moment_on_the_guest_μB": 1.76, "highest_filled_orbital": {"eV": -0.46, "percent_on_the_guest": 12}, "lowest_empty_orbital": {"eV": 1.56, "percent_on_the_guest": 38}}, "0": {"nearest_atoms_Å": {"As": [2.52, 2.52, 2.52, 2.52]}, "guest_off_its_site_Å": 0.09, "largest_move_of_a_host_atom_Å": 0.14, "the_cell's_moment_μB": 3, "moment_on_the_guest_μB": 2.4, "highest_filled_orbital": {"eV": 0.78, "percent_on_the_guest": 38}, "lowest_empty_orbital": {"eV": 1.87, "percent_on_the_guest": 40}}, "-1": {"nearest_atoms_Å": {"As": [2.55, 2.55, 2.55, 2.55]}, "guest_off_its_site_Å": 0.01, "largest_move_of_a_host_atom_Å": 0.1, "the_cell's_moment_μB": 4, "moment_on_the_guest_μB": 2.98, "highest_filled_orbital": {"eV": 1.15, "percent_on_the_guest": 41}, "lowest_empty_orbital": {"eV": 2.17, "percent_on_the_guest": 40}}, "-2": {"nearest_atoms_Å": {"As": [2.58, 2.58, 2.58, 2.58]}, "guest_off_its_site_Å": 0.02, "largest_move_of_a_host_atom_Å": 0.07, "the_cell's_moment_μB": 5, "moment_on_the_guest_μB": 3.46, "highest_filled_orbital": {"eV": 1.51, "percent_on_the_guest": 43}, "lowest_empty_orbital": {"eV": 2.66, "percent_on_the_guest": 2}}}}, "DD-RSH-CAM": {"moments_and_shares": "Hirshfeld's and Voronoi's, in our DFT code", "nearest_atoms_of_the_replaced_atom_Å": {"As": [2.61, 2.61, 2.61, 2.61]}, "by_charge": {"+1": {"nearest_atoms_Å": {"As": [2.48, 2.48, 2.48, 2.48]}, "guest_off_its_site_Å": 0.02, "largest_move_of_a_host_atom_Å": 0.14, "the_cell's_moment_μB": 2, "moment_on_the_guest_μB": 1.85, "highest_filled_orbital": {"eV": -0.5, "percent_on_the_guest": 4}, "lowest_empty_orbital": {"eV": 1.67, "percent_on_the_guest": 37}}, "0": {"nearest_atoms_Å": {"As": [2.52, 2.52, 2.52, 2.52]}, "guest_off_its_site_Å": 0.11, "largest_move_of_a_host_atom_Å": 0.16, "the_cell's_moment_μB": 3, "moment_on_the_guest_μB": 2.48, "highest_filled_orbital": {"eV": 0.67, "percent_on_the_guest": 34}, "lowest_empty_orbital": {"eV": 2.0, "percent_on_the_guest": 38}}, "-1": {"nearest_atoms_Å": {"As": [2.55, 2.55, 2.56, 2.56]}, "guest_off_its_site_Å": 0.01, "largest_move_of_a_host_atom_Å": 0.11, "the_cell's_moment_μB": 4, "moment_on_the_guest_μB": 3.06, "highest_filled_orbital": {"eV": 1.07, "percent_on_the_guest": 38}, "lowest_empty_orbital": {"eV": 2.31, "percent_on_the_guest": 39}}, "-2": {"nearest_atoms_Å": {"As": [2.58, 2.58, 2.58, 2.58]}, "guest_off_its_site_Å": 0.01, "largest_move_of_a_host_atom_Å": 0.07, "the_cell's_moment_μB": 5, "moment_on_the_guest_μB": 3.53, "highest_filled_orbital": {"eV": 1.45, "percent_on_the_guest": 41}, "lowest_empty_orbital": {"eV": 2.75, "percent_on_the_guest": 2}}}}}, "structure": {"host": {"relaxed_in": "r²SCAN", "relaxed_by": "our DFT code", "cell": {"a": 5.781}, "sites": [["In", "1a", 0, 0, 0], ["Al", "3c", 0, 0.5, 0.5], ["As", "4e", 0.2605, 0.2605, 0.2605]], "starting_structure": "an ordered model of a disordered alloy, made by putting other elements into a structure from the Materials Project or the Crystallography Open Database and relaxing it with the learned potential PET-OMat"}, "defect_in_r²SCAN": {"supercell_vectors_Å": [[-5.781, -5.781, 5.781], [-5.781, 5.781, 5.781], [-5.781, 0.0, -11.561]], "the_16_nearest_atoms_from_the_guest_by_charge_Å": {"+1": [["As", 1.45, 1.44, 1.44], ["As", -1.44, 1.44, -1.44], ["As", 1.45, -1.44, -1.44], ["As", -1.45, -1.45, 1.44], ["Al", 0.05, -2.89, 2.88], ["Al", -0.04, -2.88, -2.89], ["Al", -2.88, -2.89, -0.04], ["Al", 2.89, -2.89, 0.04], ["Al", -0.03, 2.89, 2.89], ["Al", -2.89, 2.89, 0.03], ["Al", -2.89, -0.03, -2.89], ["Al", 0.03, 2.89, -2.9], ["Al", 2.9, -0.03, 2.88], ["Al", -2.89, 0.03, 2.9], ["Al", 2.9, 2.89, -0.04], ["Al", 2.89, 0.03, -2.9]], "0, not settled": [["As", 1.47, 1.51, 1.4], ["As", -1.46, 1.51, -1.41], ["As", 1.55, -1.33, -1.5], ["As", -1.55, -1.33, 1.49], ["Al", 0.02, -2.76, 2.85], ["Al", -0.01, -2.76, -2.86], ["Al", -2.91, -2.78, 0.0], ["Al", 2.91, -2.78, -0.01], ["Al", 2.9, 0.08, 2.86], ["Al", -2.89, 0.08, -2.87], ["Al", 0.0, 2.94, 2.85], ["Al", 0.01, 2.94, -2.86], ["Al", -2.94, 0.11, 2.92], ["Al", -2.89, 2.96, 0.02], ["Al", 2.9, 2.96, -0.03], ["Al", 2.94, 0.11, -2.93]], "-1": [["As", -1.5, -1.42, 1.51], ["As", 1.5, -1.42, -1.51], ["As", -1.51, 1.41, -1.52], ["As", 1.51, 1.41, 1.52], ["Al", -2.86, 2.84, -0.01], ["Al", 2.87, 2.84, 0.01], ["Al", 0.01, 2.84, 2.87], ["Al", -0.01, 2.84, -2.87], ["Al", 2.87, -2.85, -0.02], ["Al", -2.87, -2.85, 0.02], ["Al", -0.01, -2.85, 2.87], ["Al", 0.01, -2.85, -2.87], ["Al", -2.91, -0.01, 2.91], ["Al", 2.92, 0.0, 2.91], ["Al", 2.92, -0.01, -2.91], ["Al", -2.91, 0.0, -2.92]]}}}, "notes": {"on all the methods": ["Charges from +3 to −3 were calculated, in a supercell of 48 atoms whose images lie 10.0 Å apart. There, at one mean-value k-point, away from Γ, VASP relaxed 59 defect structures with PBEsol, and then, with r²SCAN, the best at each charge that the defect held. A relaxation stops, often at its first step in the second functional, once it is predicted to gain under 4 meV more in the first or 8 meV in the second (16 after its first step), and that gain is counted. One that runs out of steps may have up to 50 meV left. The size correction (after Kumagai and Oba) uses a static permittivity of 11.2. Of the structures in PBEsol, 28 began from random distortions, at charges of +2, +1, 0, −1 and −2. Where PBEsol left other forms near the best there, the lowest few were relaxed in r²SCAN too. That stage, with its finds carried to nearby charges, lowered the first supercell's own state by 0.56 eV at −2. Afterwards the best structure was relaxed again in r²SCAN with another net moment: 4 μB at −1. Such starting structures were picked by the spins that a hybrid or a second code had found in a first pass, by close d orbitals, or by the next charge's new spin. That gave a lower state, in the first supercell by 0.26 eV at −1 (from 0 to 4 μB).", "Only the nearest neighbours are listed, so longer bonds may be left out.", "Every value leaves out spin–orbit coupling, which in r²SCAN narrows the host's gap by 0.10 eV (5%).", "The host was relaxed with its symmetry kept. On a coarser k-mesh that both codes took, VASP's gap with the supercell's PAW files differs from our DFT code's in HSE06 by +0.001 eV (+0.0%), and in DD-RSH-CAM by +0.015 eV (+0.7%).", "DD-RSH-CAM's share of exact exchange comes from the electronic permittivity in r²SCAN, and wasn't made self-consistent. Fitted to the screening in the random-phase approximation on r²SCAN's bands, its inverse range is 1.19 Å⁻¹.", "The search can still miss a lower structure. In 91 settled defects of a random sample, twelve further random starting structures at each charge that they held lowered the least energy at some Fermi level by over 0.1 eV in 11, in r²SCAN's first supercell. The median of those falls was 0.4 eV (17% of the gap), and the largest 1.9 eV. Counting unstable charges too, 27 of 424 states fell by over 0.1 eV. This record's values include no such further random structures.", "To scale any error here, 0.1 eV is 4.6% of this crystal's gap in HSE06. The tests and other runs of ours that the methods' notes cite mostly used earlier builds of the programs."], "on r²SCAN": ["Aligned by the mean electrostatic potential, HSE06's valence-band top lies 0.21 eV below r²SCAN's, and its conduction-band bottom 0.07 eV above r²SCAN's, whose gap is 1.87 eV with the supercell's settings. Unless it is said below, a deep level stays put while those edges move, so its depth changes by that edge's shift.", "With r²SCAN, VASP also relaxed the states that are stable or nearly so in a larger supercell, of 96 atoms whose images lie 14.2 Å apart, and corrected them likewise. That changed their energies by −0.06 eV at +1, −0.06 eV at 0, −0.01 eV at −1 and −0.11 eV at −2. The results include those changes, while the structures and the relaxation that follows a capture are the first cell's. Any other charge takes the change of the nearest one that was repeated. Counting from the valence-band top, the first cell alone gave (+1/0) at 1.20 eV; (0/−1) at 1.76 eV.", "At a charge of +1, with two unpaired electrons and 88% of the atoms' spin on one Mo, it has 4 As at 2.50 Å, where In had 4 As at 2.61 Å. At a charge of 0, with three unpaired electrons and 89% of the atoms' spin on one Mo, it has 4 As at 2.53 Å, where In had 4 As at 2.61 Å. At a charge of −1, with four unpaired electrons and 89% of the atoms' spin on one Mo, it has 4 As at 2.56 Å, where In had 4 As at 2.61 Å.", "These energies put the crystal 11 meV per atom above its competing phases of other formulas, which is within the functional's error, so it is taken as level with them, which narrows the chemical potentials' range or fixes them.", "At a charge of 0 the defect can capture a hole from the valence-band top, which frees 1.20 eV. The atoms then move, by 2.3 amu^½ Å in mass-weighted distance, and give 0.21 eV to phonons, so the emission peaks at 0.99 eV. Of that relaxation, 0.05 eV is the correction for the cell's size, mostly for the ions' polarisation beyond it. The motion and its forces are only those within the cell. By the forces that set off that motion, the phonons' mean energy is 27 meV, and so the Huang–Rhys factor is 7.6. That makes the band 0.18 eV wide at half its height in the cold, and 0.26 eV at 300 K. The two states' parabolas cross 1.2 eV up, which is the classical barrier to capture without light. Any error in HSE06's gap passes into these energies. Stiff modes rule the phonons' mean energy, so the Huang–Rhys factor is a lower bound. This isn't the light of a transition within Mo's own d or f shells, which wasn't calculated. In our tests of an earlier version of this method in GaN, emission peaks were 0.15 to 0.9 eV too low, or 4 to 26% of its gap.", "Where Mo has a partly filled d or f shell, its levels are less sure, since r²SCAN misplaces such a shell. The spin isn't settled, since in the first supercell, with one unpaired electron the charge of 0 lies only about 0.14 eV higher than with three.", "With the Fermi level at the valence-band top, the formation energy is 10.14 eV at a charge of −3. By these runs that charge is never stable, and in a larger cell the defect may not keep it.", "The chemical potentials rest on energies at 0 K in r²SCAN, by our DFT code, of the elements, the host and any competing phases, each relaxed within its symmetry and searched for lower magnetic states in small cells. Those phases were picked from lists of known and predicted crystals by earlier calculations and learned potentials' estimates, so one may have been missed. Unmeasured cells that seem to be only the host with a little of the guest weren't counted."], "on HSE06": ["Our DFT code then relaxed the perfect cell and eleven of the defect's structures in HSE06, on the same lattice. The perfect cell's atoms moved by up to 0.01 Å, which gained 0.00 eV, and the defect's structures were given the same moves beforehand. The valence-band top and the gap of 2.15 eV are HSE06's by our DFT code for the crystal's own cell, whose atoms were relaxed likewise, but on a k-mesh and with its symmetry kept. That hardly changed the gap.", "At each structure's end our DFT code searched for a lower electronic state, with the net spin free. The atoms were held in that search, so it can miss a state that is lower only once they have moved. At a charge of −3 it found a state 0.38 eV lower, with a net moment of 4.0 μB, which isn't counted, since a carrier is in a band or a wide orbital there, which gains too much by exchange with itself in so small a cell.", "With r²SCAN, VASP also relaxed the states that are stable or nearly so in a larger supercell, of 96 atoms whose images lie 14.2 Å apart, and corrected them likewise. That changed their energies by −0.06 eV at +1, −0.06 eV at 0, −0.01 eV at −1 and −0.11 eV at −2. HSE06 wasn't run in that cell, and its energies at those charges are given the same changes. Any other charge takes the change of the nearest one that was repeated.", "As the Fermi level rises through the gap, the defect's charge goes from +1 to 0, then −1, then −2. (+1/0) lies 1.04 eV above the valence-band top and 1.12 eV below the conduction-band bottom. (0/−1) lies 1.67 eV above the valence-band top and 0.48 eV below the conduction-band bottom. (−1/−2) lies 2.13 eV above the valence-band top and 0.03 eV below the conduction-band bottom.", "Counting from the valence-band top, the study from r²SCAN's energies, in the same gap, has (+1/0) at 1.20 eV; (0/−1) at 1.80 eV.", "At a charge of +1, with two unpaired electrons and 88% of the atoms' spin on one Mo, it has 4 As at 2.48 Å, where In had 4 As at 2.60 Å. At a charge of 0, with three unpaired electrons and 80% of the atoms' spin on one Mo, it has 4 As at 2.52 Å, where In had 4 As at 2.60 Å. At a charge of −1, with four unpaired electrons and 75% of the atoms' spin on one Mo, it has 4 As at 2.55 Å, where In had 4 As at 2.60 Å. At a charge of −2, with five unpaired electrons and 69% of the atoms' spin on one Mo, it has 4 As at 2.58 Å, where In had 4 As at 2.60 Å.", "The defect's own relaxation in HSE06 gained 0.01 eV at +3, 0.01 eV at +2, 0.01 eV at +1, 0.01 eV at 0, 0.01 eV at −1, 0.01 eV at −2 and 0.01 eV at −3.", "At a charge of +1 the defect can capture an electron from the conduction-band bottom, which frees 1.12 eV. The atoms then move, by 2.4 amu^½ Å in mass-weighted distance, and give 0.20 eV to phonons, so the emission peaks at 0.91 eV. Of that relaxation, 0.04 eV is the correction for the cell's size, mostly for the ions' polarisation beyond it. The motion and its forces are only those within the cell. By the forces that set off that motion, the phonons' mean energy is 29 meV, and so the Huang–Rhys factor is 7.1. That makes the band 0.18 eV wide at half its height in the cold, and 0.25 eV at 300 K. The two states' parabolas cross 1.0 eV up, which is the classical barrier to capture without light. Any error in HSE06's gap passes into these energies. Stiff modes rule the phonons' mean energy, so the Huang–Rhys factor is a lower bound. This isn't the light of a transition within Mo's own d or f shells, which wasn't calculated. This hybrid's light, as it's calculated here, wasn't checked against measurement.", "Where Mo has a partly filled d or f shell, its levels are less sure, since its starting structures and spins come from semilocal functionals, and a hybrid too can misplace such a shell. That near the conduction-band bottom, and at so high a charge, (−1/−2) may not lie in the gap at all, given the error of the correction for the cell's size."], "on DD-RSH-CAM": ["Our DFT code then relaxed the perfect cell and eleven of the defect's structures in DD-RSH-CAM, on the same lattice. The perfect cell's atoms hardly moved. The valence-band top and the gap of 2.26 eV are DD-RSH-CAM's by our DFT code for the crystal's own cell, whose atoms were relaxed likewise, but on a k-mesh and with its symmetry kept. That hardly changed the gap. DD-RSH-CAM's share of exact exchange falls from 100% at short range to 11% at long range, which is the inverse of the crystal's electronic permittivity, and is half way between at 0.4 Å.", "At each structure's end our DFT code searched for a lower electronic state, with the net spin free. The atoms were held in that search, so it can miss a state that is lower only once they have moved. At a charge of −3 it found a state 0.50 eV lower, with a net moment of 4.0 μB, which isn't counted, since a carrier is in a band or a wide orbital there, which gains too much by exchange with itself in so small a cell.", "With r²SCAN, VASP also relaxed the states that are stable or nearly so in a larger supercell, of 96 atoms whose images lie 14.2 Å apart, and corrected them likewise. That changed their energies by −0.06 eV at +1, −0.06 eV at 0, −0.01 eV at −1 and −0.11 eV at −2. DD-RSH-CAM wasn't run in that cell, and its energies at those charges are given the same changes. Any other charge takes the change of the nearest one that was repeated.", "As the Fermi level rises through the gap, the defect's charge goes from +1 to 0, then −1, then −2. (+1/0) lies 1.04 eV above the valence-band top and 1.22 eV below the conduction-band bottom. (0/−1) lies 1.71 eV above the valence-band top and 0.55 eV below the conduction-band bottom. (−1/−2) lies 2.17 eV above the valence-band top and 0.09 eV below the conduction-band bottom.", "Counting from the valence-band top, the study from r²SCAN's energies, in HSE06's gap of 2.2 eV, has (+1/0) at 1.20 eV; (0/−1) at 1.80 eV. That puts (+1/0) 0.95 eV and (0/−1) 0.35 eV below HSE06's conduction-band bottom.", "At a charge of +1, with two unpaired electrons and 91% of the atoms' spin on one Mo, it has 4 As at 2.48 Å, where In had 4 As at 2.61 Å. At a charge of 0, with three unpaired electrons and 83% of the atoms' spin on one Mo, it has 4 As at 2.52 Å, where In had 4 As at 2.61 Å. At a charge of −1, with four unpaired electrons and 77% of the atoms' spin on one Mo, it has 4 As at 2.56 Å, where In had 4 As at 2.61 Å. At a charge of −2, with five unpaired electrons and 71% of the atoms' spin on one Mo, it has 4 As at 2.58 Å, where In had 4 As at 2.61 Å.", "The defect's own relaxation in DD-RSH-CAM gained 0.02 eV at +3, 0.01 eV at +2, 0.01 eV at +1, 0.01 eV at 0, 0.01 eV at −1, 0.00 eV at −2 and 0.01 eV at −3.", "At a charge of +1 the defect can capture an electron from the conduction-band bottom, which frees 1.22 eV. The atoms then move, by 2.6 amu^½ Å in mass-weighted distance, and give 0.22 eV to phonons, so the emission peaks at 1.00 eV. Of that relaxation, 0.04 eV is the correction for the cell's size, mostly for the ions' polarisation beyond it. The motion and its forces are only those within the cell. By the forces that set off that motion, the phonons' mean energy is 28 meV, and so the Huang–Rhys factor is 8.0. That makes the band 0.18 eV wide at half its height in the cold, and 0.26 eV at 300 K. The two states' parabolas cross 1.1 eV up, which is the classical barrier to capture without light. Any error in DD-RSH-CAM's gap passes into these energies. Stiff modes rule the phonons' mean energy, so the Huang–Rhys factor is a lower bound. This isn't the light of a transition within Mo's own d or f shells, which wasn't calculated. This hybrid's light, as it's calculated here, wasn't checked against measurement.", "Where Mo has a partly filled d or f shell, its levels are less sure, since its starting structures and spins come from semilocal functionals, and a hybrid too can misplace such a shell. That near the conduction-band bottom, and at so high a charge, (−1/−2) may not lie in the gap at all, given the error of the correction for the cell's size."]}, "run_times": ["HSE06 single point, with a search for lower states, in our DFT code, 2 runs (48 atoms): 124 to 268 s each on 8 vCPUs (AMD EPYC).", "HSE06 relaxation, with a search for lower states, in our DFT code, 12 runs (48 atoms): 80 to 1,069 s each on 8 vCPUs (AMD EPYC, Intel Xeon).", "HSE06 band edges of the host in our DFT code, 2 runs (8 atoms): 7 to 12 s each on 16 vCPUs (AMD EPYC).", "HSE06 relaxation of the host's own cell in our DFT code (8 atoms): 13 s on 8 vCPUs (AMD EPYC).", "DD-RSH-CAM single point, with a search for lower states, in our DFT code, 2 runs (48 atoms): 121 to 587 s each on 8 vCPUs (AMD EPYC, Intel Xeon).", "DD-RSH-CAM relaxation, with a search for lower states, in our DFT code, 12 runs (48 atoms): 56 to 1,129 s each on 8 vCPUs (AMD EPYC, Intel Xeon).", "DD-RSH-CAM band edges of the host in our DFT code, 2 runs (8 atoms): 8 to 15 s each on 16 vCPUs (AMD EPYC).", "DD-RSH-CAM relaxation of the host's own cell in our DFT code (8 atoms): 19 s on 8 vCPUs (AMD EPYC).", "HSE06 single point of a reference in our DFT code, 2 runs (1 atoms): 11 to 15 s each on 8 vCPUs (AMD EPYC).", "r²SCAN single point, with a search for lower states, in our DFT code, 4 runs (48 atoms): 49 to 253 s each on 8 vCPUs (AMD EPYC, Intel Xeon).", "r²SCAN single point of a reference in our DFT code, 2 runs (1 atoms): 4 to 12 s each on 8 vCPUs (AMD EPYC, Intel Xeon)."]}